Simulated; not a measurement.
{"formula": "C6H9Cl3O3", "space_group": "P2_1", "property": "band gap", "method": {"name": "HSE06, without phonons or spin–orbit coupling, but for the values that name the coupling", "program": "dft", "known_error": "In our tests on crystals of molecules or rare-gas atoms, HSE06's gap was 2 to 4.6 eV narrower than our G₀W₀'s and 3.8 narrower than one measured band gap, though 0.3 above one edge of absorption."}, "notes": ["HSE06's band edges were sought on its k-mesh, at points where the ground state's bands lie at or near their edges, and where its own levels pointed to a narrower gap. So a place that symmetry doesn't fix is usually taken from those bands, and is only rough.", "Coordinates of k are in the reciprocal axes of the conventional cell."], "structure": {"cell": {"a": 8.525, "b": 5.595, "c": 10.719, "beta": 110.2}, "sites": [["C", "2a", 0.056, 0, 0.3875], ["C", "2a", 0.0867, 0.5473, 0.8615], ["C", "2a", 0.1051, 0.488, 0.73], ["C", "2a", 0.3164, 0.6048, 0.6437], ["C", "2a", 0.4386, 0.8012, 0.6356], ["C", "2a", 0.4333, 0.361, 0.2237], ["H", "2a", 0.0091, 0.4124, 0.8856], ["H", "2a", 0.0344, 0.9632, 0.4803], ["H", "2a", 0.0267, 0.7209, 0.8575], ["H", "2a", 0.1145, 0.1751, 0.3941], ["H", "2a", 0.1438, 0.8673, 0.3755], ["H", "2a", 0.1663, 0.3154, 0.734], ["H", "2a", 0.2083, 0.5494, 0.9406], ["H", "2a", 0.3697, 0.9673, 0.599], ["H", "2a", 0.4439, 0.3444, 0.4907], ["O", "2a", 0.2207, 0.67, 0.7113], ["O", "2a", 0.311, 0.412, 0.5908], ["O", "2a", 0.4807, 0.2137, 0.4466], ["Cl", "2a", 0.2701, 0.5399, 0.2442], ["Cl", "2a", 0.3438, 0.0929, 0.1401], ["Cl", "2a", 0.4721, 0.0222, 0.8742]], "relaxed_in": "r²SCAN+rVV10", "starting_structure": "a measured one from the Crystallography Open Database"}, "values": {"band_gap_eV": 6.23, "gap_type": "indirect", "valence_top_at": "near k = (0.49, 0.31, 0.01)", "conduction_bottom_at": "near k = (0, 0.44, 0.5)", "least_direct_gap_eV": 6.28, "least_direct_gap_at": "near k = (0.07, 0.42, −0.15)", "band_gap_with_spin_orbit_eV": 6.23}, "ground_state": {"method": "r²SCAN+rVV10", "program": "dft", "energy_above_hull_meV_per_atom": 253, "band_gap_eV": 4.91, "magnetic_order": "none"}, "notes_on_the_results": {"notes": ["Spin–orbit coupling doesn't change the gap in r²SCAN on this structure, and so is taken not to change HSE06's."]}, "run_times": {"this_property": ["HSE06 single point with band energies (42 atoms, 12 k-points, bands at 9 k-points): 39 s on 16 vCPUs (AMD EPYC).", "r²SCAN single point (42 atoms, 24 k-points): 30 s on 4 vCPUs (Intel Xeon).", "r²SCAN single point (42 atoms, 96 k-points): 18 s on 16 vCPUs (AMD EPYC).", "r²SCAN single point with band energies, 4 runs (42 atoms, 24 k-points): from 8 s (bands at 20 k-points) to 23 s (bands at 62 k-points) on 16 vCPUs (AMD EPYC), summing to 63 s.", "r²SCAN+SOC single point with band energies (42 atoms, 24 k-points, with a search for the band edges over many further k-points): 1.9 min on 16 vCPUs (AMD EPYC).", "Together these used 65 vCPU-minutes.", "Of these, the runs added for a study of the band edges with spin–orbit coupling (methods run: r²SCAN, r²SCAN+SOC) used 54 vCPU-minutes.", "A calculation may also rest on runs that weren't added for it."]}}